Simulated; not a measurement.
{"formula": "Y2MnScS6", "space_group": "P2_1/c", "property": "relaxed structure and formation energy", "method": {"name": "r²SCAN", "program": "dft", "known_error": "On compounds other than oxides and halides in our tests, it missed measured formation enthalpies by 0.06 eV per atom and volumes by 1.6% on average. Its competing phases and elements may have used one too. Put on one zero, their energies agreed within 0.13 meV per atom in nine of ten, but about one magnetic run in fifty ended in another state."}, "notes": ["A learned potential took the relaxation's first steps, and DFT finished it. No distortion of lower symmetry was looked for, except any that an order of spins or orbitals brings, so the crystal may be unstable against one.", "The hull is built from a list of measured and predicted phases of these elements, in the same method. Most of those were relaxed by a learned potential and then loosely by DFT, which in a few left the potential's cell as it was.", "In our tests the cohesive energies of 22 transition metals missed by 0.4 eV per atom on average, and a compound carries its elements' errors in proportion.", "A label such as S1 counts that element's sites, in the structure's order.", "Our list of phases has no other structure of this formula, so none was compared.", "Its gap is called direct or indirect in the zone of the magnetic cell, which is twice as large as the crystal's primitive cell and folds its bands.", "r²SCAN can choose the wrong magnetic order, or give one to a crystal that really has none."], "caution": "Some of these results are doubtful; see the notes after them.", "values": {"formation_energy_eV_per_atom": -1.951, "energy_above_hull_meV_per_atom": 36, "cohesive_energy_eV_per_atom": 5.27, "band_gap_eV": 0.58, "gap_is_direct": false, "least_direct_gap_eV": 0.63, "density_g_per_cm3": 3.84, "volume_Å3_per_atom": 20.35, "magnetic_order": "antiferromagnetic", "kind_of_order_is_decided_in_this_method": true, "net_moment_μB_per_formula_unit": 0.0, "dimensions_of_bonding": 3, "is_polar": false, "nearest_neighbours_Å": {"Mn–S": 2.37, "Sc–S": 2.49, "Y–S": 2.73}, "neighbours": {"Y": "8 S at 2.73 to 3.24 Å", "Mn": "6 S (2 at 2.37, 2 at 2.40 and 2 at 2.59 Å) [MnS₆ octahedron]", "Sc": "6 S (2 at 2.49, 2 at 2.56 and 2 at 2.63 Å) [ScS₆ octahedron]", "S1": "1 Sc at 2.49 Å, 1 Mn at 2.59 Å and 3 Y (1 at 2.74, 1 at 2.88 and 1 at 3.24 Å)", "S2": "1 Mn at 2.40 Å, 1 Sc at 2.63 Å and 3 Y (1 at 2.80, 1 at 2.89 and 1 at 3.22 Å)", "S3": "1 Mn at 2.37 Å, 1 Sc at 2.56 Å and 2 Y at 2.73 and 2.74 Å"}, "shortest_distances_of_other_pairs_Å": {"Y–Mn": 3.6, "Y–Sc": 3.61}, "lowest_mixture_of_other_formulas": [{"formula": "Y2S3", "space_group": "Ia-3", "share_of_atoms": 0.5, "formation_energy_eV_per_atom": -2.408, "structure_is_by_analogy": true}, {"formula": "MnSc2S4", "space_group": "Fd-3m", "share_of_atoms": 0.35, "formation_energy_eV_per_atom": -1.903, "structure_is_from": "the Materials Project"}, {"formula": "MnS2", "space_group": "P-3m1", "share_of_atoms": 0.15, "formation_energy_eV_per_atom": -0.782, "structure_is_by_analogy": true}], "energy_above_that_mixture_meV_per_atom": 36}, "structure": {"cell": {"a": 6.301, "b": 7.052, "c": 11.114, "beta": 124.51}, "sites": [["Y", "4e", 0.2082, 0.1074, 0.749], ["Mn", "2a", 0, 0, 0], ["Sc", "2d", 0.5, 0, 0.5], ["S", "4e", 0.1062, 0.179, 0.4318], ["S", "4e", 0.2554, 0.6745, 0.4398], ["S", "4e", 0.3774, 0.0398, 0.2391]], "relaxed_in": "r²SCAN", "before_relaxation": {"source": "a calculated one from the Alexandria database", "space_group": "P2_1/c", "cell": {"a": 6.298, "b": 7.059, "c": 11.085, "beta": 124.16}, "sites": [["Y", "4e", 0.2053, 0.1089, 0.7476], ["Mn", "2a", 0, 0, 0], ["Sc", "2d", 0.5, 0, 0.5], ["S", "4e", 0.1058, 0.1795, 0.4329], ["S", "4e", 0.2551, 0.6737, 0.4393], ["S", "4e", 0.3758, 0.0376, 0.2383]]}}, "notes_on_the_results": {"notes": ["Through its 8 S, Y shares faces with 1 Mn and 1 Sc, edges with 4 Y, 2 Mn and 2 Sc, and corners with 6 Y, 1 Mn and 1 Sc. Through its 6 S, Mn shares faces with 2 Y, edges with 4 Y, and corners with 2 Y and 6 Sc. Through its 6 S, Sc shares faces with 2 Y, edges with 4 Y, and corners with 2 Y and 6 Mn.", "The formation energy is relative to hcp Y (ferromagnetic in r²SCAN, unlike the real metal; the moments lower that metal by about 40 meV per Y atom), antiferromagnetic δ-Mn (lower in r²SCAN than its usual form), hcp Sc (ferromagnetic in r²SCAN, unlike the real metal; the moments lower that metal by about 40 meV per Sc atom) and orthorhombic S₈.", "The Y₂S₃ in the mixture lies 9 meV per atom below a measured form, which is in space group P2_1/m (COD 4030479).", "In rougher runs, whose k-points may differ, another magnetic order lies only 0.5 meV per Mn above the one that is given, and has a gap in r²SCAN that is about 0.4 eV narrower.", "Without a U, the gap in r²SCAN of a compound with moments on an open d shell can be several times too narrow."]}, "run_times": {"relaxation_and_ground_state": ["The learned potential PET-OMat, first guess at the structure, which DFT may not use (20 atoms): 9 s on 4 vCPUs (AMD EPYC).", "r²SCAN single point (20 atoms, 24 k-points, spin-polarised): 23 s on 4 vCPUs (AMD EPYC).", "r²SCAN single point, 17 runs (spin-polarised): from 15 s (20 atoms, 120 k-points, light settings) to 2.0 min (40 atoms, 120 k-points) on 16 vCPUs (AMD EPYC), summing to 10 min.", "r²SCAN relaxation (20 atoms, 54 k-points, spin-polarised, 6 steps): 22 s on 16 vCPUs (AMD EPYC).", "r²SCAN single point with band energies, 3 runs (40 atoms, 120 k-points, spin-polarised): from 2.0 min (bands at 15 k-points) to 3.6 min (bands at 105 k-points) on 16 vCPUs (AMD EPYC), summing to 8.6 min.", "Together these used 5.2 vCPU-hours."]}}